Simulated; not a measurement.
{"property": "XPS core-level shifts at a defect", "host": "hexagonal La₂O₃", "formula": "La2O3", "space_group": "P-3m1", "defect": "Sn on a site of La", "symbol": "Sn_La(-1)", "charge": -1, "series": ["Core-level shifts of Sn in hexagonal La₂O₃", "Core-level shifts of the host's atoms around a guest on a site of La in hexagonal La₂O₃"], "method": "Every value is calculated by DFT, and not measured, in the plane-wave PAW program VASP 6.6.1. The cell has 120 sites, on a lattice from r²SCAN in our DFT code, with one mean-value k-point, a cutoff of 410 eV and the PAW files La, O and Sn_d. The start is the lowest state of this charge in an earlier search of many sites, shapes and spins, in r²SCAN and HSE06. Its relaxation is in the meta-GGA r²SCAN, as a closed shell. That state's bonds, charges and core levels are used to choose at most three atoms, within 5.5 Å of the defect. On that structure, r²SCAN, the screened hybrid HSE06 and the GGA PBEsol give each one's binding energy as the difference of two total energies (ΔSCF), without and with a whole core hole. Its electron leaves the cell, the valence electrons relax, and the atoms and the other core electrons are held. The hole has no spin, and there is no spin–orbit coupling. Such an energy holds a constant of the PAW file, so only its shift is given, from a reference in the same supercell. Our own code aligns each cell with the perfect one by its far atoms' core levels, and takes out the potential of a charged defect's images, as Kumagai and Oba's point charges (Phys. Rev. B 89, 195205) in the crystal's calculated static permittivity. Bader charges are from critic2, with the smooth valence density summed in the whole density's basins, so they can differ from all-electron ones. The warm-ups start from neutral atoms' density, which in a charged cell draws a harmless warning from VASP's mixer (BRMIX).", "definitions": "A positive shift is to a higher binding energy. It's that between two peaks of one sample, with one Fermi level, in the limit of few defects. A defect that moves the Fermi level also moves all the peaks together, which isn't counted. A charged defect's own potential is counted, with no screening by free carriers or by a nearby defect of the other sign. The initial-state part is from the Kohn–Sham core level in the ground state, and the screening part is the rest, which is negative where the electrons screen the hole better than at the reference. The final state is the one that an SCF with a closed shell reached, and there are no satellites, widths or intensities. Few atoms lie beside a dilute defect, so a shift doesn't show that its peak could be seen. A small v is a vacancy.", "lab_check": "This method missed its lab check, whose mark was a mean miss of 25%. On 36 shifts of a host's atom with one or two known bonds changed, r²SCAN's mean miss was 0.63 eV, or 56% of the measured shifts' mean size (59% in HSE06 and 52% in PBEsol). Of the 34 that were measured at 0.3 eV or more, it gave 33 the right sign and 1 almost no shift, but it gave the smaller shift of Si–H in silicon the wrong sign. All are lines of O, C, Si, Ge or As, so no metal's line was checked, and none was measured at a lone defect in a bulk crystal. They are of the same bond at a surface, at an interface or in a film, where its strain, screening and charge differ. Our shift was too large in 13 of the 14 where our defect was charged (mostly O–H), and too small in 15 of the 22 where it was neutral. On 6 shifts between two forms of a guest, mostly in heavily doped or implanted samples, r²SCAN's mean miss was 2.55 eV (89%), with every sign right. Most of that miss is from two shifts in SiO₂ between forms of opposite charge, which it made about 2.5 times too large.", "known_error": "In our tests in r²SCAN, a cell about twice as large moved 35 shifts at 16 charged defects by a mean 0.02 eV (1.5% of their mean size) and at most 0.08, and 12 shifts at 6 neutral ones by a mean 0.04 eV (6%) and at most 0.15, at a deep defect in silicon. A cutoff of 600 eV with harder PAW files for the light elements moved 20 shifts by a mean 0.01 eV (0.7%). Like atoms' core levels in the perfect cells differ by up to 0.04 eV, and mostly by under 0.01, so a shift of under 0.1 eV means little. Searching 47 defects again, with three times the random moves, found a state that was over 0.1 eV lower at 5 of their 154 stable charges (3%), all in oxides.", "lines": [{"line": "Sn 3d", "atom": "Sn1", "which": "the defect's own Sn", "neighbours_in_r²SCAN": "4 O at 2.19 to 2.30 Å", "Bader_charge_in_r²SCAN_e": 1.35, "against": "the line of Sn_La(+1) in the same crystal", "shift_eV": {"r²SCAN": -0.81, "HSE06": -0.82, "PBEsol": -0.75}, "agreement_between_methods": "The three methods agree on the sign. They span 0.07 eV, or 9% of their mean size.", "parts_in_r²SCAN_eV": {"initial_state": -0.67, "screening": -0.14}, "alignment_and_images_included_in_r²SCAN_eV": -0.2, "reference_sites_in_r²SCAN": [{"neighbours": "6 O at 2.11 to 2.19 Å", "Bader_charge_e": 2.41}]}, {"line": "O 1s", "atom": "O2", "which": "the O whose bonds the defect changes most, or one of several such, which is on or near a site of its own, 2.2 Å from the nearest part of the defect", "neighbours_in_r²SCAN": "1 Sn at 2.19 Å and 3 La at 2.39 Å", "Bader_charge_in_r²SCAN_e": -1.37, "against": "the line of O on the same kind of site in the perfect crystal", "shift_eV": {"r²SCAN": 0.07, "HSE06": 0.07, "PBEsol": 0.02}, "shift_from_the_mean_line_of_all_its_sites_eV": {"r²SCAN": 0.2, "HSE06": 0.2, "PBEsol": 0.15}, "agreement_between_methods": "The three methods agree that it's within 0.1 eV of zero. They span 0.05 eV.", "parts_in_r²SCAN_eV": {"initial_state": 0.07, "screening": 0.0}, "alignment_and_images_included_in_r²SCAN_eV": -0.15, "reference_sites_in_r²SCAN": [{"share": 0.33, "neighbours": "6 La at 2.73 Å", "Bader_charge_e": -1.44, "shift_from_the_mean_eV": -0.26}, {"is_this_atom's": true, "share": 0.67, "neighbours": "4 La at 2.37 to 2.45 Å", "Bader_charge_e": -1.36, "shift_from_the_mean_eV": 0.13}]}, {"line": "O 1s", "atom": "O6", "which": "of the O at and around the defect, the one with the largest initial-state shift, which is on or near a site of its own, 3.1 Å from the nearest part of the defect", "neighbours_in_r²SCAN": "5 La at 2.41 to 2.85 Å", "Bader_charge_in_r²SCAN_e": -1.41, "against": "the line of O on the same kind of site in the perfect crystal", "shift_eV": {"r²SCAN": -0.35, "HSE06": -0.38, "PBEsol": -0.32}, "shift_from_the_mean_line_of_all_its_sites_eV": {"r²SCAN": -0.62, "HSE06": -0.64, "PBEsol": -0.57}, "agreement_between_methods": "The three methods agree on the sign. They span 0.06 eV, or 17% of their mean size.", "parts_in_r²SCAN_eV": {"initial_state": -0.34, "screening": -0.01}, "alignment_and_images_included_in_r²SCAN_eV": -0.15, "reference_sites_in_r²SCAN": [{"is_this_atom's": true, "share": 0.33, "neighbours": "6 La at 2.73 Å", "Bader_charge_e": -1.44, "shift_from_the_mean_eV": -0.26}, {"share": 0.67, "neighbours": "4 La at 2.37 to 2.45 Å", "Bader_charge_e": -1.36, "shift_from_the_mean_eV": 0.13}]}], "structure_in_r²SCAN": {"shape": "One Sn lies on a 7-fold site of La, with 4 O at 2.19 to 2.30 Å.", "largest_force_eV_per_Å": 0.03, "triplet_above_the_closed_shell_at_this_structure_and_k_point_eV": 3.21, "nearest_and_most_shifted_atoms": {"columns": "atom, x, y and z (Å from the defect's middle), Bader charge (e), and initial-state shift (eV; La 3d, O 1s and Sn 3d) from its own site in the perfect crystal, or for one of the defect's own atoms from its reference", "rows": ["Sn1 0.000 0.000 0.000 +1.35 -0.67", "O2 0.001 -0.008 2.186 -1.37 +0.07", "O3 0.001 2.236 0.513 -1.37 -0.05", "O4 -1.948 -1.119 0.496 -1.37 -0.05", "O5 1.949 -1.118 0.495 -1.37 -0.05", "O6 0.002 -2.639 -1.694 -1.41 -0.34", "O7 -2.297 1.336 -1.696 -1.41 -0.33", "O8 2.300 1.335 -1.695 -1.41 -0.33", "La9 0.002 2.251 2.963 +2.08 -0.10", "La10 1.968 -1.126 2.951 +2.08 -0.13", "La11 -1.967 -1.126 2.953 +2.08 -0.13", "O12 0.002 0.013 -3.773 -1.37 -0.09", "La13 -1.962 -1.122 -3.095 +2.09 +0.13", "La14 1.965 -1.123 -3.095 +2.09 +0.13", "La15 0.002 2.279 -3.104 +2.09 +0.12", "La16 -1.985 3.370 -0.140 +2.08 -0.13", "La17 -3.915 0.055 -0.148 +2.08 -0.13", "O18 -1.986 -3.378 -3.841 -1.36 -0.13"]}, "references": {"Sn_La(+1)": "One O lies between the sites, with 4 La at 2.30 to 2.56 Å and 3 O at 2.84 to 2.87 Å. One Sn lies on a 7-fold site of La, with 6 O at 2.11 to 2.19 Å. A 4-fold site of O is empty, 1.07 Å from the O and 2.66 Å from the Sn. Those two atoms are 3.74 Å apart. The empty site of O is of kind 2 of 2, which has 4 La at 2.37 to 2.45 Å in the perfect crystal."}, "primitive_cell_Å": ["3.9352 0.0000 0.0000", "-1.9676 3.4080 0.0000", "0.0000 0.0000 6.1270"], "supercell_matrix": [[2, 4, 0], [2, -2, 0], [-1, -2, -2]], "nearest_image_Å": 13.6}, "run_times": ["r²SCAN relaxation in VASP, with core levels and a triplet's single point, 2 runs (120 atoms): 2,311 to 2,694 s each on 16 vCPUs (AMD EPYC, Intel Xeon).", "r²SCAN relaxation of the perfect cell in VASP, with core levels (120 atoms): 1,021 s on 16 vCPUs (AMD EPYC).", "r²SCAN single point in VASP, and its Bader charges in critic2, 3 runs (120 atoms): 481 to 2,572 s each on 16 vCPUs (AMD EPYC).", "r²SCAN single points without a core hole and with each, in VASP, from a semilocal warm-up, 3 runs (120 atoms): 1,840 to 4,319 s each on 16 vCPUs (AMD EPYC, Intel Xeon).", "HSE06 single point without a core hole, in VASP, from a semilocal warm-up, 3 runs (120 atoms): 1,510 to 1,853 s each on 16 vCPUs (AMD EPYC, Intel Xeon).", "HSE06 single point with a core hole, in VASP, from a semilocal warm-up, 6 runs (120 atoms): 1,027 to 2,264 s each on 16 vCPUs (AMD EPYC, Intel Xeon).", "PBEsol single points without a core hole and with each, in VASP, from a semilocal warm-up, 3 runs (120 atoms): 412 to 1,007 s each on 16 vCPUs (AMD EPYC).", "PBEsol single point without a core hole, in VASP, from a semilocal warm-up (120 atoms): 292 s on 16 vCPUs (AMD EPYC)."]}